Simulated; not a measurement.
{"formula": "Sc2ZnIn2", "space_group": "Amm2", "property": "magnetic ground state among collinear orders", "method": {"name": "r²SCAN", "program": "dft", "known_error": "On metals with no moment on V to Ni or in an f shell in our tests, it told rightly whether a magnet has a net moment or is an antiferromagnet in 4 of 7, gave moments to 7 of 18 that have no magnetic order, and made weak magnets' moments several times too large. Its competing phases and elements may have used any of our builds. Put on one zero, their energies agreed within 0.13 meV per atom in nine of ten, but about one magnetic run in fifty ended in another state."}, "notes": ["The moments are spins alone, and a site's is that within a sphere whose radius is about 0.4 of its atom's shortest bond.", "A label such as Sc1 counts that element's sites, in the structure's order.", "The polarisation is averaged over about 0.1 eV."], "caution": "Some of these results are doubtful; see the notes after them.", "values": {"magnetic_order": "ferromagnetic", "kind_of_order_is_decided_in_this_method": false, "net_moment_μB_per_formula_unit": 0.7, "magnetisation_T": 0.078, "site_moments_μB": {"Sc1": 0.21, "Sc2": 0.26}, "spin_polarisation_at_fermi_level_percent": 10, "list_of_orders": [{"order": "parallel spins", "energy_meV_per_magnetic_atom": 0}, {"order": "spins opposed in all of the Sc1–Sc2 pairs at 3.27 Å and none of the Sc2–Sc2 pairs at 4.45 Å", "energy_meV_per_magnetic_atom": 1.1}, {"order": "spins opposed in all of the Sc2–Sc2 pairs at 4.45 Å (0.3 μB on only half of the Sc)", "energy_meV_per_magnetic_atom": 6.3}]}, "structure": {"cell": {"a": 3.225, "b": 4.455, "c": 14.5}, "sites": [["Sc", "2a", 0, 0, 0], ["Sc", "2a", 0, 0, 0.2261], ["Zn", "2b", 0.5, 0, 0.417], ["In", "2b", 0.5, 0, 0.6088], ["In", "2b", 0.5, 0, 0.8179]], "relaxed_in": "r²SCAN", "starting_structure": "a calculated one from the Alexandria database"}, "ground_state": {"method": "r²SCAN", "program": "dft", "energy_above_hull_meV_per_atom": 46}, "notes_on_the_results": {"notes": ["By their coarse meshes of k-points, the list's energies can be several meV off.", "The magnetic order is undecided, since the lowest states are too close to rank with confidence. One of them has opposed spins and no net moment, and the values are for another. DFT often gives a metal weak moments that the real one lacks, so this one's may not be real.", "This is the lowest state found from 14 collinear starts. The list's distances and energies, per Sc, are from rougher runs with fewer k-points, on the structure relaxed from parallel spins. With the two compared states relaxed and with the full k-points, the best other state lies 1.3 meV per Sc higher. The list leaves out the state without moments, which lies at +19.5."]}}